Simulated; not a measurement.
{"material": "amorphous SiO₂/largely crystalline HfO₂ with an oxide layer of 75% Ge and 25% Pm", "family": "dipole layers between amorphous silica and largely crystalline hafnia", "design": {"dopant": "Ge", "codopant": "Pm", "share": 25}, "added_cations_1e14_per_cm2": {"Ge": 5.44, "Pm": 1.81}, "method": "Learned potentials made this structure. NEP89 quenched the two films, and PET-MAD relaxed them, and then, with every mass set to 25 u, melted the middle of the stack at 5000 K, held it at 3200 K for 4.5 ps, cooled it to 1400 K in 9 ps and then to 100 K, and relaxed it. r²SCAN in our DFT code at 500 eV (PAW, Γ point, dipole correction) then relaxed it for up to 12 steps, towards 0.12 eV/Å. Atoms tagged 0 stayed where the potentials put them, and those tagged 2 moved as one body. The undoped stacks' and crystalline oxides' values were calculated beforehand in our DFT code, with the same PAW files. A threshold shift is the vacuum step of a blank, which is the same stack with a layer of HfO₂, less this stack's. The learned potential is poor for open 4f shells, so it melted La in place of Pm, and only the DFT relaxation tells the two apart. There Pm is trivalent, with its 4f electrons held in the core, so their levels are left out of the gap.", "check_against_measurements": "This method missed its check: for six elements, differences between mean shifts were 0.32 V off, where 0.25 was allowed and predicting no change gives 0.44. That supports a large change's direction, and not its size. The other quantities are unchecked. No measured shift was compared for Ge. No measured shift was compared for Pm.", "limits": "There is no silicon channel, gate metal or fixed charge, and the layer was put at the interface by hand. The potentials have no explicit long-range electrostatics. PET-MAD's energies favour large dipoles more than r²SCAN's do, so it probably exaggerates differences between layers. The slab's free faces can set its gap. The melt's height is fixed by an assumed volume for each oxide, which the added thickness mostly repeats.", "note": "This is one small glass. Its step scatters from glass to glass by 0.6 to 1.2 V, depending on the layer, so only the mean of many is a prediction. A state's shares are as our DFT code divides it among the atoms, and another division would give other shares.", "caution": "Some of these results are doubtful; see the notes after them.", "zero_of_the_shifts": "The blank only adds HfO₂ to HfO₂, which should shift nothing, yet its vacuum step lies 0.26 ± 0.05 V from that of the stack with no layer, for an unknown cause. So the zero of these shifts is unsure by about that much, and those from the blank were mostly more negative than the measured ones. This layer's mean shift is negative from the blank and positive from the stack with no layer, so the calculation doesn't show which way it moves a threshold.", "threshold_shift_of_all_cells_V": {"mean": -0.128, "standard_error": 0.075, "cells": 126, "mean_from_the_stack_with_no_layer": 0.147}, "r2SCAN": {"vacuum_step_hafnia_less_silica_eV": -1.438, "slab_gap_eV": 4.215, "highest_filled_state_shares": {"O": 0.95, "Si": 0.02, "Hf": 0.0, "Ge": 0.01, "Pm": 0.02}, "lowest_empty_state_shares": {"O": 0.46, "Si": 0.0, "Hf": 0.43, "Ge": 0.11, "Pm": 0.0}, "threshold_shift_V": -0.15, "largest_force_left_eV_per_angstrom": 0.217, "dopants": {"Ge": {"effective_coordination_number": 4.21, "oxygen_bond_angstrom": 1.777, "share_of_its_oxygens_on_Si": 0.39, "share_of_its_oxygens_on_Hf": 0.52}, "Pm": {"effective_coordination_number": 4.24, "oxygen_bond_angstrom": 2.294, "share_of_its_oxygens_on_Si": 0.75, "share_of_its_oxygens_on_Hf": 0.12}}, "Si_O_Si_bridges": 40, "oxygens_on_one_Si": 16, "O_O_bonds": 0}, "structure_from_the_learned_potentials": {"cell_angstrom": [10.5, 10.5, 29.0], "elements": "O Si O O Si O O O O O O O Si Si O O Si Si O O Si O O O O O O Si Si O Si Si O Si Si Si O Si O O O Si Si O O O O O Si Si O O Si Si O O O O O O Si O O O O Si O O O O Si O O O O Hf O O Hf O O O O O O O Hf O O O O O O Hf O O O O Hf O O O Hf Hf O O Hf Hf O O O O O O O O Hf O Hf O Hf Hf O Hf O Hf O Hf O Hf Hf O Hf O O Hf O Hf Hf O O Hf O Hf O Ge O O O O O O O Pm Ge Pm Ge O Ge O O O O Ge Ge O O", "tags": "11101010001001110000010010011111101100010101111100010010000101001011001012222211221111222121212211221211112221111112122212222121211121212221121111111111111111111111111", "positions_angstrom": [[4.651, 4.228, 10.075], [1.393, 7.76, 14.257], [2.106, 3.707, 10.07], [10.174, 3.996, 5.127], [7.299, 5.958, 12.82], [6.128, 1.006, 5.605], [5.864, 1.342, 10.307], [4.032, 7.667, 8.228], [0.287, 7.834, 7.443], [8.171, 8.088, 7.792], [8.134, 1.249, 9.279], [9.475, 1.37, 5.518], [5.433, 10.312, 6.499], [3.474, 3.438, 9.264], [9.387, 8.665, 9.905], [5.23, 0.446, 12.945], [9.619, 8.668, 8.193], [2.504, 10.096, 6.761], [2.319, 4.42, 5.505], [2.261, 8.677, 5.959], [0.765, 8.012, 5.898], [7.194, 7.08, 9.878], [1.303, 0.606, 6.388], [10.314, 9.224, 5.288], [7.048, 9.412, 11.022], [5.412, 8.695, 6.182], [7.575, 3.194, 5.429], [4.824, 5.502, 11.099], [2.895, 0.285, 9.645], [6.26, 5.253, 11.772], [7.992, 8.13, 10.793], [8.223, 0.668, 14.215], [10.111, 4.039, 9.706], [4.936, 7.294, 6.924], [5.256, 1.02, 14.504], [0.756, 4.055, 10.868], [6.409, 2.52, 7.731], [6.594, 1.3, 8.792], [6.242, 6.45, 7.371], [3.55, 1.772, 9.154], [8.523, 5.543, 8.351], [2.177, 6.507, 11.656], [10.264, 0.127, 6.172], [8.841, 2.79, 18.06], [0.878, 5.517, 11.571], [8.114, 7.275, 12.162], [4.481, 0.083, 15.575], [1.464, 7.814, 19.87], [9.132, 2.937, 5.835], [0.816, 5.0, 5.759], [6.099, 10.469, 7.982], [2.345, 7.331, 10.252], [6.217, 2.586, 6.106], [9.75, 4.507, 8.225], [4.846, 7.042, 10.541], [9.269, 3.171, 7.44], [0.504, 5.069, 7.357], [4.152, 6.164, 6.048], [0.719, 6.55, 5.195], [3.903, 9.592, 10.282], [3.755, 4.588, 6.278], [10.314, 8.246, 16.549], [2.544, 9.824, 8.353], [3.454, 4.271, 7.842], [3.46, 5.553, 11.996], [7.463, 6.754, 8.364], [8.363, 4.938, 13.395], [6.824, 1.161, 14.891], [3.888, 0.28, 6.358], [4.923, 3.544, 5.78], [3.772, 8.003, 9.8], [9.679, 10.195, 7.635], [3.965, 0.715, 20.214], [2.82, 2.542, 21.853], [0.094, 2.534, 22.048], [4.224, 7.783, 22.343], [2.852, 0.785, 23.804], [8.103, 0.786, 23.804], [10.29, 4.041, 18.344], [3.264, 4.289, 16.496], [0.088, 6.03, 22.052], [8.098, 4.284, 23.819], [1.478, 4.364, 19.54], [6.786, 7.593, 19.48], [0.426, 4.505, 16.456], [8.038, 7.01, 15.954], [9.47, 4.28, 22.343], [2.848, 4.282, 23.814], [0.413, 0.779, 23.863], [9.451, 6.018, 18.363], [2.811, 6.028, 21.856], [3.915, 4.2, 20.139], [8.061, 6.028, 21.858], [8.013, 6.006, 19.793], [8.07, 2.544, 21.858], [0.094, 9.528, 22.044], [9.46, 9.72, 18.525], [3.997, 7.898, 20.154], [1.561, 2.533, 23.436], [8.1, 7.781, 23.809], [1.731, 6.463, 17.846], [5.659, 7.788, 23.873], [5.179, 7.973, 18.298], [2.638, 10.26, 16.312], [1.411, 0.65, 20.276], [9.178, 4.222, 20.224], [4.224, 4.284, 22.343], [6.812, 2.536, 23.44], [5.34, 9.533, 22.051], [1.932, 3.809, 14.148], [9.225, 0.963, 20.162], [6.269, 2.428, 18.144], [9.197, 7.819, 20.199], [6.667, 4.526, 19.459], [10.284, 7.553, 14.054], [0.409, 7.782, 23.868], [5.083, 4.136, 18.083], [5.664, 0.784, 23.866], [9.476, 7.779, 22.34], [5.656, 4.284, 23.872], [7.831, 9.563, 19.722], [4.229, 0.786, 22.339], [2.848, 7.781, 23.81], [6.808, 6.034, 23.443], [5.345, 2.537, 22.05], [7.726, 2.633, 19.654], [5.337, 6.036, 22.057], [2.604, 9.513, 19.783], [2.818, 9.532, 21.855], [2.761, 6.029, 19.693], [10.492, 7.794, 18.44], [9.463, 1.586, 14.533], [1.56, 9.529, 23.435], [6.704, 0.814, 20.068], [8.07, 9.532, 21.856], [2.495, 2.538, 19.748], [0.406, 4.28, 23.869], [9.48, 0.781, 22.338], [6.81, 9.533, 23.437], [3.783, 2.34, 18.225], [1.874, 9.153, 14.92], [1.556, 6.028, 23.44], [6.435, 9.677, 18.203], [5.253, 0.798, 18.63], [3.851, 9.614, 18.068], [6.388, 6.428, 15.681], [6.241, 6.496, 13.958], [2.156, 1.576, 15.872], [5.318, 7.601, 16.393], [6.125, 4.943, 16.571], [4.332, 6.053, 18.423], [8.407, 9.592, 14.614], [0.8, 2.175, 18.462], [10.119, 3.72, 14.131], [0.118, 0.599, 18.996], [9.848, 1.07, 10.639], [6.438, 0.412, 11.676], [2.075, 6.529, 15.068], [1.906, 5.46, 16.389], [1.375, 9.96, 18.065], [7.981, 0.844, 12.528], [1.978, 7.65, 12.762], [1.541, 0.56, 10.434], [9.159, 8.155, 15.265], [2.972, 2.98, 15.191], [0.184, 2.944, 11.868], [4.549, 2.496, 14.593]]}, "structure_after_r2SCAN": {"cell_angstrom": [10.5, 10.5, 29.0], "elements": "O Si O O Si O O O O O O O Si Si O O Si Si O O Si O O O O O O Si Si O Si Si O Si Si Si O Si O O O Si Si O O O O O Si Si O O Si Si O O O O O O Si O O O O Si O O O O Si O O O O Hf O O Hf O O O O O O O Hf O O O O O O Hf O O O O Hf O O O Hf Hf O O Hf Hf O O O O O O O O Hf O Hf O Hf Hf O Hf O Hf O Hf O Hf Hf O Hf O O Hf O Hf Hf O O Hf O Hf O Ge O O O O O O O Pm Ge Pm Ge O Ge O O O O Ge Ge O O", "tags": "11101010001001110000010010011111101100010101111100010010000101001011001012222211221111222121212211221211112221111112122212222121211121212221121111111111111111111111111", "positions_angstrom": [[4.705, 4.234, 10.038], [1.67, 8.303, 14.06], [2.146, 3.8, 10.072], [10.174, 3.996, 5.127], [7.402, 5.968, 12.718], [6.128, 1.006, 5.605], [5.828, 1.354, 10.274], [4.032, 7.667, 8.228], [0.287, 7.834, 7.443], [8.171, 8.088, 7.792], [8.12, 1.234, 9.322], [9.475, 1.37, 5.518], [5.433, 10.312, 6.499], [3.496, 3.456, 9.262], [9.41, 8.683, 9.887], [5.402, 0.706, 12.955], [9.619, 8.668, 8.193], [2.504, 10.096, 6.761], [2.319, 4.42, 5.505], [2.261, 8.677, 5.959], [0.765, 8.012, 5.898], [7.194, 7.162, 9.862], [1.303, 0.606, 6.388], [10.314, 9.224, 5.288], [7.104, 9.446, 11.151], [5.412, 8.695, 6.182], [7.575, 3.194, 5.429], [4.893, 5.517, 11.052], [2.857, 0.299, 9.642], [6.356, 5.257, 11.674], [8.042, 8.181, 10.778], [8.351, 1.02, 14.049], [10.142, 4.035, 9.719], [4.936, 7.294, 6.924], [5.46, 1.558, 14.368], [0.815, 4.172, 10.867], [6.409, 2.52, 7.731], [6.594, 1.3, 8.792], [6.242, 6.45, 7.371], [3.513, 1.793, 9.165], [8.523, 5.543, 8.351], [2.284, 6.558, 11.639], [10.264, 0.127, 6.172], [9.003, 3.385, 17.816], [0.929, 5.624, 11.592], [8.257, 7.264, 12.093], [4.739, 0.845, 15.642], [1.619, 8.347, 19.454], [9.132, 2.937, 5.835], [0.816, 5.0, 5.759], [6.099, 10.469, 7.982], [2.372, 7.302, 10.191], [6.217, 2.586, 6.106], [9.75, 4.507, 8.225], [4.866, 7.077, 10.544], [9.269, 3.171, 7.44], [0.504, 5.069, 7.357], [4.152, 6.164, 6.048], [0.719, 6.55, 5.195], [3.864, 9.612, 10.296], [3.755, 4.588, 6.278], [10.436, 8.789, 16.293], [2.544, 9.824, 8.353], [3.454, 4.271, 7.842], [3.525, 5.534, 11.954], [7.463, 6.754, 8.364], [8.458, 4.927, 13.29], [7.036, 1.738, 14.686], [3.888, 0.28, 6.358], [4.923, 3.544, 5.78], [3.783, 8.025, 9.789], [9.679, 10.195, 7.635], [4.122, 1.213, 19.914], [2.948, 3.073, 21.571], [0.223, 3.065, 21.766], [4.353, 8.315, 22.061], [2.981, 1.316, 23.522], [8.232, 1.317, 23.523], [10.464, 4.645, 18.14], [3.444, 4.769, 16.333], [0.216, 6.562, 21.77], [8.226, 4.816, 23.537], [1.58, 4.822, 19.479], [6.893, 8.144, 19.266], [0.379, 4.897, 16.149], [8.404, 7.232, 15.395], [9.599, 4.812, 22.062], [2.976, 4.814, 23.532], [0.542, 1.31, 23.581], [9.419, 6.534, 18.042], [2.94, 6.559, 21.574], [4.051, 4.723, 19.823], [8.19, 6.56, 21.576], [8.068, 6.524, 19.538], [8.199, 3.076, 21.576], [0.223, 10.06, 21.762], [9.668, 10.217, 18.297], [4.122, 8.422, 19.895], [1.69, 3.064, 23.154], [8.229, 8.313, 23.527], [1.617, 6.584, 17.643], [5.788, 8.32, 23.591], [5.339, 8.483, 18.016], [2.794, 10.855, 16.052], [1.537, 1.156, 20.018], [9.298, 4.789, 19.966], [4.352, 4.816, 22.061], [6.941, 3.068, 23.158], [5.469, 10.064, 21.77], [2.074, 4.652, 14.265], [9.367, 1.504, 19.873], [6.396, 2.968, 17.881], [9.335, 8.31, 19.92], [6.752, 5.029, 19.288], [10.569, 8.326, 13.726], [0.538, 8.313, 23.586], [5.184, 4.652, 17.887], [5.792, 1.316, 23.584], [9.604, 8.311, 22.058], [5.785, 4.816, 23.59], [7.983, 10.104, 19.439], [4.358, 1.318, 22.058], [2.977, 8.313, 23.529], [6.936, 6.565, 23.162], [5.474, 3.068, 21.768], [7.866, 3.171, 19.371], [5.466, 6.568, 21.775], [2.764, 10.044, 19.488], [2.947, 10.063, 21.573], [2.846, 6.532, 19.385], [10.573, 8.201, 18.148], [9.679, 1.795, 14.374], [1.689, 10.06, 23.154], [6.852, 1.341, 19.759], [8.199, 10.063, 21.574], [2.618, 3.032, 19.487], [0.535, 4.812, 23.588], [9.609, 1.312, 22.056], [6.939, 10.065, 23.156], [3.891, 2.816, 17.944], [2.254, 9.734, 14.566], [1.685, 6.56, 23.158], [6.607, 10.194, 17.924], [5.407, 1.31, 18.293], [3.994, 10.066, 17.766], [6.694, 6.795, 15.469], [6.314, 6.553, 13.798], [2.284, 2.138, 15.427], [5.812, 8.107, 16.171], [6.377, 5.418, 16.476], [4.398, 6.617, 18.102], [8.369, 9.954, 14.471], [0.934, 2.736, 18.205], [10.235, 3.906, 14.072], [0.27, 1.141, 18.712], [9.89, 1.324, 10.629], [6.547, 0.526, 11.63], [2.181, 7.262, 15.185], [1.928, 5.764, 15.969], [1.583, 10.638, 17.734], [8.117, 1.094, 12.36], [2.294, 7.784, 12.671], [1.479, 0.598, 10.385], [9.356, 8.603, 14.955], [3.212, 3.547, 14.984], [0.312, 3.076, 11.924], [4.698, 3.025, 14.218]]}, "notes_on_the_results": {"known_limit": "Where our DFT code holds a lanthanide's 4f shell in the core, it uses pslibrary's PAW files with an added f projector. That projector was set by agreement with VASP, so a repeat in VASP isn't wholly independent. "}, "run_times": ["melt and quench of 2 cells with the learned potential PET-MAD, 64 runs (167 atoms): 2,065 to 4,726 s each on 4 vCPUs (AMD EPYC, Intel Xeon).", "r²SCAN relaxation in our DFT code, 127 runs (167 atoms): 105 to 1,175 s each on 16 vCPUs (AMD EPYC, Intel Xeon).", "HSE06 single point in our DFT code, 4 runs (167 atoms): 451 to 855 s each on 16 vCPUs (AMD EPYC)."]}